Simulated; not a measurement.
{"formula": "Tl2TcF6", "space_group": "P-3m1", "property": "effective masses", "method": {"name": "r²SCAN without spin–orbit coupling or phonons, as the bare bands' conductivity masses, averaged over each edge's carriers at 300 K", "program": "The DFT code and BoltzTraP2 26.3.1"}, "notes": ["A carrier's mass is the harmonic mean over directions.", "The distance to the next band is the least at one k-point, among the states within 0.1 eV of the edge.", "The masses are averaged over magnetic domains.", "Spin–orbit coupling on its heavy atoms can change the masses markedly.", "The moments are held in their order, which a real crystal may have lost at 300 K. Another order, even of nearly the same energy, can halve or double a heavy mass.", "Values are capped at 50 mₑ. A heavier mass is only rough, and the interpolation's noise can make it far too light.", "The remaining notes are on the crystal's structure and ground state.", "r²SCAN can choose the wrong magnetic order, or give one to a crystal that really has none."], "caution": "Some of these results are doubtful; see the notes after them.", "structure": {"cell": {"a": 5.991, "c": 4.772}, "sites": [["Tl", "2d", "1/3", "2/3", 0.3037], ["Tc", "1a", 0, 0, 0], ["F", "6i", 0.1565, 0.8435, 0.7754]], "relaxed_in": "r²SCAN", "starting_structure": "a calculated one from the Open Quantum Materials Database"}, "values": {"electron_mass_mₑ": 36, "electron_masses_by_direction_mₑ": {"in the ab plane": 27, "along c": "over 50"}, "electron_density_of_states_mass_mₑ": 20, "effective_density_of_conduction_states_at_300_K_per_cm3": 2.2e+21, "distance_to_the_next_conduction_band_of_its_spin_eV": 0.0, "hole_mass_mₑ": 14, "hole_masses_by_direction_mₑ": {"in the ab plane": 9.6, "along c": "over 50"}, "hole_density_of_states_mass_mₑ": 19, "effective_density_of_valence_states_at_300_K_per_cm3": 2.1e+21, "distance_to_the_next_valence_band_of_its_spin_eV": 0.0}, "ground_state": {"method": "r²SCAN", "program": "dft", "energy_above_hull_meV_per_atom": 0, "magnetic_order": "antiferromagnetic"}, "notes_on_the_results": {"notes": ["Electrons: 26.8 mₑ in the ab plane and 110 along c, with a harmonic mean of 35.8. Their density-of-states mass, with all bands and valleys, is 19.7 mₑ. At the edge's own wavevector, the next band of its spin lies 0.05 eV higher. Among the states within 0.1 eV of the edge, that vertical distance falls to zero.", "Holes: 9.64 mₑ in the ab plane and 230 along c, with a harmonic mean of 14.2. Their density-of-states mass, with all bands and valleys, is 19.2 mₑ. At the edge's own wavevector, the next band of its spin lies 0.06 eV lower. Among the states within 0.1 eV of the edge, that vertical distance falls to zero.", "The magnetic cell is twice as large as the crystal's primitive cell. That folds the bands, so the next band can be the same one, brought from another wavevector.", "The remaining notes are on the crystal's structure and ground state.", "Without a U, the gap in r²SCAN of a compound with moments on an open d shell can be several times too narrow."], "on_the_method": {"known_error": "We have no test on magnets or on bands as narrow as its electrons' and holes', whose masses depend strongly on the functional, and whose real carriers often hop as small polarons."}}, "run_times": {"this_property": ["r²SCAN single point with band energies, 5 runs (18 atoms, 192 k-points, spin-polarised): from 10 s (bands at 1 k-point) to 2.6 min (bands at 320 k-points) on 16 vCPUs, summing to 4.7 min.", "BoltzTraP2, band interpolation and Boltzmann transport (18 atoms, 12 bands, 284 irreducible k-points): 5 s on 4 vCPUs (AMD EPYC).", "Together these used 75 vCPU-minutes."]}}